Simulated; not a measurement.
{"molecule": "SbCl3(OMe2)", "what": "The cross section and rate for the ionisation of trichloro(dimethyl ether)antimony by electrons, with its polarisability, in the gas", "formula": "C2H6Cl3OSb", "ligands": {"OMe2": "dimethyl ether"}, "about": "Each species is calculated as one molecule in vacuum, in its lowest form found. Molecules are chosen to fill series, and some have never been made.", "series": ["The ions of MCl3(OMe2), in the gas", "The ions of SbCl3L (L neutral), in the gas"], "method": {"structure": "The lowest form found of the neutral, a singlet, from starts that the learned potential OrbMol-v2 proposed. It was relaxed in ωB97X-D3(BJ), in PySCF.", "cross_section": "The binary-encounter-Bethe (BEB) model of Kim and Rudd (Phys. Rev. A 50, 3954), a formula with no fitted constant, on the binding and kinetic energies of Hartree–Fock orbitals from PySCF 2.15.1. Those are in def2-TZVP. The level with the largest share (89%) of the orbital that ωB97X-D3(BJ)'s ion lacks is moved to ωB97M-V's vertical ionisation energy, as is any that lies above that, and the others keep Hartree–Fock's energies, which are often too deep. The rates depend strongly on those levels, so they're rougher than the peak. It's the total over all the ions that a collision gives, but leaves out excitation followed by autoionisation. Orbitals of like energies are listed together. Atoms beyond Ne have that basis uncontracted, and SBKJC core potentials, after Huo and Kim (Chem. Phys. Lett. 319, 576). Ionisation from those cores is left out.", "on_G₀W₀'s_levels": "The same sum, on ωB97X-D3(BJ)'s orbitals in that basis, with their binding energies from PySCF's G₀W₀ (density-fitted, by analytic continuation), and with no level moved. Each estimates a band of the photoelectron spectrum, without spin–orbit coupling, though beyond about 20 eV a real band often breaks up into satellites. Levels that DFT puts deeper than 40 eV only keep DFT's energies, and are marked so. A level's make-up is Löwdin's, in the free atoms' orbitals.", "dipole_and_polarisability": "ωB97M-V without its VV10 term, in PySCF, with all electrons in x2c-TZVPPall and diffuse functions. The polarisability is the electronic part alone, from the dipole in small static fields."}, "checks_against_measurements": ["On 13 measured peak cross sections of main-group molecules (etchants, CO2 and halides of Si, Ga, Ge and Sn), BEB on Hartree–Fock's levels is off by a mean of 1.54 Å² (20.6%), and it misses the limits that were set beforehand (20% in values, 50% in their differences, and 85% of those with the right sign). Its mean signed error is -9.8%, and its largest is 3.71 Å². Its differences between related molecules are 38% off, and 10 of the 11 that are clearly not zero have the right sign. On those 13, BEB on G₀W₀'s levels is off by 22.7%, and misses the limits too. On 7 more (alcohols, oxides of nitrogen and C2H2), which are too few to judge, the two are off by 12.5% and 20.6%, or 16.1% and 19.5% with a rough value for SiMe4.", "The rates, and the cross sections away from the peak, aren't checked.", "On 240 measured photoelectron bands up to 20 eV, of 50 small closed-shell molecules with no metal (matched in order), G₀W₀ is off by a mean of 0.24 eV (1.6%) and at most 1.0 eV, which passes the limit of 3% that was set beforehand. On 58 measured first bands of closed shells, many with heavy atoms, G₀W₀ is off by a mean of 0.15 eV (1.3%) and at most 0.5 eV, which passes the limit of 3% that was set beforehand. Radicals' aren't checked.", "On 16 measured polarisabilities (of hydrides, halides, three metallocenes and OsO4), ωB97M-V is off by a mean of 0.31 Å³ (3.6%), which passes the limit of 6% that was set beforehand, as do its trends. It had no case like this one, so this counts as unchecked."], "vertical_ionisation_energy_eV": {"ωB97M-V": 9.94, "PBE0-D3(BJ)": 9.67, "r²SCAN-D4": 9.43, "B2GP-PLYP-D3(BJ)": 9.88, "CCSD(T)": 9.93}, "Hartree–Fock_orbitals_[binding_eV,kinetic_eV,electrons]": [[10.4, 21.2, 2, "moved to the ionisation energy"], [12.0, 24.4, 4], [12.3, 24.4, 2], [12.6, 50.0, 2], [12.9, 22.6, 4], [13.6, 29.4, 2], [14.1, 27.1, 2], [14.6, 25.3, 4], [15.1, 32.7, 2], [15.7, 27.9, 2], [18.2, 43.4, 2], [18.7, 33.4, 4], [19.9, 19.1, 2], [24.5, 41.5, 2], [27.1, 40.5, 2], [29.1, 14.6, 4], [30.2, 12.4, 2], [38.4, 68.0, 2], [307.4, 436.0, 4], [560.6, 794.4, 2]], "BEB_cross_section_Å²": {"10 eV": 0.00984, "12 eV": 0.356, "15 eV": 2.36, "20 eV": 6.95, "30 eV": 13.5, "50 eV": 18.9, "70 eV": 20.0, "100 eV": 19.4, "200 eV": 15.2, "500 eV": 8.79, "1000 eV": 5.3}, "its_peak": {"eV": 72, "Å²": 20.0}, "BEB_rate_coefficient_for_Maxwellian_electrons_m³_per_s": {"kT = 2 eV": {"value": 3.5e-16, "with_the_methods'_highest_and_lowest_ionisation_energies": [3.5e-16, 4.1e-16]}, "kT = 3 eV": {"value": 3.3e-15, "with_the_methods'_highest_and_lowest_ionisation_energies": [3.3e-15, 3.6e-15]}, "kT = 5 eV": {"value": 2.4e-14, "with_the_methods'_highest_and_lowest_ionisation_energies": [2.4e-14, 2.5e-14]}, "kT = 10 eV": {"value": 1.3e-13, "with_the_methods'_highest_and_lowest_ionisation_energies": [1.3e-13, 1.4e-13]}}, "on_G₀W₀'s_levels": {"G₀W₀_levels_[binding_eV,kinetic_eV,electrons,make-up]": [[10.1, 24.6, 2, "52% Cl 3p"], [11.2, 25.8, 4, "94% Cl 3p"], [11.2, 50.7, 2, "56% O 2p"], [11.5, 24.4, 2, "99% Cl 3p"], [12.0, 22.6, 4, "98% Cl 3p"], [12.5, 39.3, 2, "42% Cl 3p, 29% O 2p"], [13.1, 25.1, 2, "53% Cl 3p"], [13.6, 24.1, 2, "56% Cl 3p"], [13.7, 21.3, 2, "71% Cl 3p"], [14.3, 32.2, 2, "50% C 2p, 33% H 1s"], [14.9, 28.3, 2, "58% C 2p, 36% H 1s"], [17.0, 44.6, 2, "41% C 2p, 36% O 2p"], [17.1, 33.0, 4, "43% C 2p, 26% O 2p"], [18.1, 15.9, 2, "44% Sb 5s, 28% Cl 3p"], [22.0, 42.5, 2, "36% H 1s, 34% C 2s"], [24.2, 42.1, 2, "47% C 2s, 28% H 1s"], [24.5, 14.7, 4, "90% Cl 3s"], [25.6, 12.1, 2, "75% Cl 3s"], [32.7, 68.1, 2, "60% O 2s"], [281.3, 435.6, 4, "99% C 1s", "DFT's"], [524.2, 793.8, 2, "100% O 1s", "DFT's"]], "BEB_cross_section_Å²": {"12 eV": 0.601, "15 eV": 3.46, "20 eV": 8.78, "30 eV": 16.1, "50 eV": 21.8, "70 eV": 22.7, "100 eV": 21.8, "200 eV": 16.9, "500 eV": 9.7, "1000 eV": 5.82}, "its_peak": {"eV": 69, "Å²": 22.7}, "BEB_rate_coefficient_for_Maxwellian_electrons_m³_per_s": {"kT = 2 eV": 4.9e-16, "kT = 3 eV": 4.4e-15, "kT = 5 eV": 3.1e-14, "kT = 10 eV": 1.6e-13}, "agreement": "Its first level, at 10.09 eV, is 1% above ωB97M-V's vertical ionisation energy without its spin–orbit shift. Its peak is 14% above that on Hartree–Fock's levels, and its rate at kT = 3 eV is 34% above theirs."}, "in_ωB97M-V": {"dipole_moment_D": 5.02, "mean_polarisability_Å³": 17.4}, "atoms_in_ωB97X-D3(BJ)_Å": "Sb 0.000 0.000 0.000; Cl 1.843 -0.652 1.276; Cl -1.568 -0.984 1.448; Cl -0.255 2.134 0.892; C 2.864 2.112 -0.730; O 1.967 1.201 -1.355; C 2.643 0.223 -2.129; H 3.452 2.649 -1.494; H 2.258 2.826 -0.159; H 3.545 1.579 -0.045; H 3.201 0.700 -2.954; H 1.882 -0.447 -2.556; H 3.338 -0.365 -1.506", "run_times": ["ωB97X-D3(BJ) relaxations of a neutral species, with its vibrations, and its single points in four functionals and with spin–orbit coupling, and its ions at that structure, its Hartree–Fock orbitals and its dipole in small fields, in PySCF (13 atoms): 986 s on 8 vCPUs (AMD EPYC).", "ωB97X-D3(BJ) single points of a neutral and its cation, with the neutral's Hartree–Fock orbitals and G0W0 levels, in PySCF (13 atoms): 167 s on 8 vCPUs (Intel Xeon)."]}